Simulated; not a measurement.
{"formula": "LaSc3Cu8", "space_group": "P3m1", "property": "Bader charges", "method": {"name": "r²SCAN, with Bader's analysis of the density", "program": "our DFT code", "known_error": "In our tests on over 100 crystals, our DFT code's and VASP's mean charges of an element differed by 0.01 e in the median, and by about 0.3 e at most, in perchlorates, where our DFT code's match a calculation with all the electrons."}, "notes": ["Sites are numbered by element in the order of the structure's list, and are given only where an element's atoms differ by 0.05 e or more.", "A Bader charge is not an oxidation state: in a salt it's usually smaller, and in an alloy it also counts how the atoms share the space.", "Our own script averages the atoms' charges, and gives any maximum of the density on a bond between two like atoms of a non-metal or metalloid to those atoms.", "Electrons between the atoms, as in an electride, count as an atom's unless the density has a maximum there."], "structure": {"cell": {"a": 5.098, "c": 8.339}, "sites": [["La", "1a", 0, 0, 0], ["Sc", "1a", 0, 0, 0.4022], ["Sc", "1b", "1/3", "2/3", 0.4888], ["Sc", "1b", "1/3", "2/3", 0.8623], ["Cu", "1c", "2/3", "1/3", 0.4321], ["Cu", "1c", "2/3", "1/3", 0.9362], ["Cu", "3d", 0.4986, 0.5014, 0.1967], ["Cu", "3d", 0.8309, 0.1691, 0.6794]], "relaxed_in": "r²SCAN", "starting_structure": "a calculated one from the Alexandria database"}, "values": {"mean_charges_e": {"La": 1.12, "Sc": 1.46, "Cu": -0.69}, "charges_of_unlike_sites_e": {"Sc1": 1.47, "Sc2": 1.49, "Sc3": 1.43, "Cu1": -0.72, "Cu2": -0.72, "Cu3": -0.64, "Cu4": -0.72}, "mean_basin_volumes_Å3": {"La": 20.8, "Sc": 11.9, "Cu": 16.4}}, "ground_state": {"method": "r²SCAN", "program": "our DFT code", "energy_above_hull_meV_per_atom": 54, "magnetic_order": "none"}, "run_times": {"this_property": ["Our DFT code, r²SCAN single point with Bader charges (12 atoms, 576 k-points): 1.8 min on 4 vCPUs (Intel Xeon)."]}}